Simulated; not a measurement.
{"fragment": "CH3C(CH2)NH2", "formula": "C3H7N", "face": "NiSi(010)", "about": "Part of a network of reactions for the thermal atomic layer deposition of NiSi on itself. The slab was cut from the crystal at rev-vdW-DF2's lattice (a = 5.156, b = 3.364, c = 5.600 Å), and is 6.7 Å thick, with its lowest 40% of atoms held and Ni and Si outermost. In rev-vdW-DF2 its surface energy is 16% above that of the lowest face that was tried, (111), at chemical potentials midway between those of the film's equilibria with its two neighbouring solids. In rev-vdW-DF2's tests of this slab with Cl, CO and an adatom, a finer k-mesh than the energies' moved an energy of adsorption by up to 0.01 eV (0.9%), a wider cell (where the site was the same) by 0.05 eV (3.9%), and more held layers by 0.03 eV (2.3%), where the percentages are of those energies' mean size. Large adsorbates in the wide cell also shift the top atoms sideways, by up to 0.5 Å, which those tests don't cover. ", "method": "Plane-wave PAW DFT. rev-vdW-DF2 made the structures and vibrations, from starts that learned potentials proposed, and r²SCAN+rVV10, optB88-vdW and RPBE are single points on those structures. optB88-vdW is close kin to rev-vdW-DF2, so their agreement shows little, and RPBE has no dispersion, so it binds large fragments too weakly. A star marks what is adsorbed. Each fragment is alone in its cell on a clean face, where a film that grows is crowded and rough. Energies are electronic, with no zero-point energy unless they say so. The slab is Ni40Si40, with its lowest 32 atoms held, in a cell of 1.16 nm² by 25 Å, with a dipole correction. Its k-mesh is 2×2 shifted for structures and 3×3 shifted for energies, which are extrapolated from a Gaussian smearing of 0.2 eV. Each energy had a search for lower electronic states. rev-vdW-DF2's also tested for a magnet, and the other methods have spin only where it found one. Free molecules and solids were relaxed in rev-vdW-DF2 too, in cells and meshes of their own, and each method has one cutoff for them and the slab. Atoms count as bonded within 1.22 times the sum of their covalent radii plus 0.1 Å, and hollows of different stacking aren't told apart. Wavenumbers are with the slab held still, so by the reduced mass the stretch of a bond to one of its atoms is too low, by up to about half where that atom is much the lighter.", "search": "The learned potential PET-MAD relaxed 112 starts, which were made by docking it at random sites. It then tried 64 changes to the lowest. Another learned potential relaxed 144 more starts. DFT relaxed 2 of the proposed structures.", "known_errors": ["Against 9 binding energies of H, O and small molecules on Ru, Rh and Ir, derived from measurements, the mean absolute error was 0.33 eV (29% of the mean size) in rev-vdW-DF2, 0.49 (43%) in r²SCAN+rVV10, 0.33 (29%) in optB88-vdW and 0.29 (25%) in RPBE. In rev-vdW-DF2, all of them were too strong. RPBE's error is mostly that of NH₃ and two alkanes, which it binds too weakly or not at all. In rev-vdW-DF2, 7 differences between them of over 0.2 eV (0.61 on average) were 25% off, and 100% had the right sign. So rev-vdW-DF2 missed our pass mark (0.2 eV and 25%, with differences under 50% off and 85% right in sign). Trends between faces are barely tested. No measured case had a halogen, a precursor or a large ligand, or was on Mo or a compound.", "A random 75 early fragments were searched again, about three times as hard and from another seed. In rev-vdW-DF2 that found a state over 0.1 eV lower (3% of a mean formation energy) in 6 of them, by at most 0.8 eV. The larger ones among them had had about 50 to 65 starts on PET-MAD, where later ones have 112."], "adsorption_energy_eV": {"reaction": "CH3C(CH2)NH2(g) → CH3C(CH2)NH2*", "rev-vdW-DF2": -2.41, "r²SCAN+rVV10": -2.82, "optB88-vdW": -2.37, "RPBE": -1.21, "range": "1.61 eV, 73% of their mean size (0.45 eV without RPBE)", "signs": "agree"}, "formation_energy_eV": {"reaction": "3 CH4(g) + NH3(g) → CH3C(CH2)NH2* + 4 H2(g)", "rev-vdW-DF2": 0.83, "r²SCAN+rVV10": 0.82, "optB88-vdW": 0.85, "RPBE": 2.44, "range": "1.62 eV, 131% of their mean size (0.03 eV without RPBE)", "signs": "agree"}, "desorption": {"about": "Whole, by detailed balance with an ideal gas, assuming that every collision sticks with no barrier, on 15 sites a nm². It may react sooner. The adsorbate's atoms vibrate harmonically on a rigid slab, with imaginary modes and those under 50 cm⁻¹ raised to that, which understates the entropy of what is loosely bound.", "°C": [200, 300, 400], "rev-vdW-DF2_zero_point_change_on_adsorbing_eV": 0.07, "free_energy_of_adsorption_at_10_Pa_eV": {"rev-vdW-DF2": [-0.91, -0.6, -0.3], "r²SCAN+rVV10": [-1.31, -1.01, -0.7], "optB88-vdW": [-0.87, -0.56, -0.25], "RPBE": [0.29, 0.6, 0.9]}, "log10_rate_constant_per_s": {"rev-vdW-DF2": [-5.6, -1.3, 1.7], "r²SCAN+rVV10": [-10.0, -4.9, -1.3], "optB88-vdW": [-5.2, -0.9, 2.0], "RPBE": [7.2, 9.3, 10.7], "range": [17.2, 14.2, 12.0], "range_without_RPBE": [4.8, 4.0, 3.3]}}, "in_rev-vdW-DF2": {"bonded": "C to 1 Si (×2); N to 1 Ni", "bonds_to_the_slab_Å": {"C1–Si(s)": [1.93], "C4–Si(s)": [1.99], "N9–Ni(s)": [2.05]}, "own_bonds_Å": {"C1–C4": 1.53, "C4–C5": 1.53, "C4–N9": 1.5}, "bader_charge_e": -1.13, "bader_charges_e": {"C1": -0.62, "C4": -0.27, "C5": 0.01, "N9": -0.97}, "work_function_eV": {"clean": 5.01, "with_it": 4.24}, "d_band_centre_of_the_bonded_atoms_when_clean_eV": -1.77, "largest_move_of_a_slab_atom_Å": 0.18, "wavenumbers_cm-1": "139 174 204 264 271 299 333 462 513 599 620 744 807 907 987 1007 1029 1061 1135 1164 1230 1354 1378 1428 1434 1562 2889 2907 2954 2974 3006 3236 3317", "poses_and_their_eV_above_it_on_the_structures_mesh": [["C to 1 Si (×2); N to 1 Ni", 0.0], ["C to 1 Si (×2); N to 1 Ni", 0.29]], "structure_Å": "C1 0.00 0.00 1.67; H2 0.54 -0.40 2.55; H3 -1.00 -0.45 1.66; C4 -0.08 1.53 1.73; C5 -0.79 2.04 2.98; H6 -0.80 3.14 3.01; H7 -0.30 1.67 3.89; H8 -1.84 1.70 2.99; N9 1.36 1.97 1.71; H10 1.82 1.60 2.55; H11 1.41 3.00 1.77; Si(s) 0.97 -0.37 0.04; Si(s) -1.02 2.16 0.09; Ni(s) 2.47 1.41 0.08"}, "run_times": ["a search for a fragment's poses with the learned potential PET-MAD (91 atoms): 496 s on 16 vCPUs (AMD EPYC).", "relaxations with a learned potential, and not DFT (91 atoms): 13 s on one shared H100.", "rev-vdW-DF2 relaxation of a slab, 3 runs (80 to 91 atoms): 40 to 154 s each on 16 vCPUs (AMD EPYC, Intel Xeon).", "rev-vdW-DF2 single point on a slab, with a search for lower electronic states, 3 runs (80 to 91 atoms): 38 to 545 s each on 16 vCPUs (AMD EPYC, Intel Xeon).", "r²SCAN+rVV10 single point on a slab, with a search for lower electronic states, 2 runs (80 to 91 atoms): 133 to 477 s each on 16 vCPUs (AMD EPYC, Intel Xeon).", "optB88-vdW single point on a slab, with a search for lower electronic states, 2 runs (80 to 91 atoms): 35 to 63 s each on 16 vCPUs (AMD EPYC).", "RPBE single point on a slab, with a search for lower electronic states, 2 runs (80 to 91 atoms): 28 to 68 s each on 16 vCPUs (AMD EPYC, Intel Xeon).", "rev-vdW-DF2 force constants of an adsorbate by finite differences in the DFT code, 2 runs (91 atoms): 474 to 640 s each on 16 vCPUs (AMD EPYC)."]}